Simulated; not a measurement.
{"property": "migration barrier, by several methods", "host": "ZnO", "host_structure": "wurtzite", "defect": "interstitial Sn", "charge": 4, "unpaired_electrons": 0, "definition": "The highest point of the lowest path that was found on which the guest can travel without end in at least one direction, counted from the defect's lowest form (a form is a relaxed local minimum), at a fixed charge and spin. As for diffusion in equilibrium, the path needn't pass through that form, though a guest that starts there has to get out of it first. The guest may take a host atom's site while that atom stays beside it (within 3.3 Å for the lowest form, unless the path has a lower one, and about 4.7 Å on the way, or 0.3 Å more in the larger cell). It leaves out the energy to form the defect, and any trapping at others. That path is r²SCAN's, for travel within the (0 0 1) plane. A rough first look in r²SCAN tried the charges +4, +2 and 0, and set aside 0, for which it had no lowest form that held its carriers. This one was taken as the lowest of the rest over part of the gap. It needn't be the stable one at a given Fermi level.", "in_every_method": "The structures are r²SCAN's, in fixed supercells on the host's r²SCAN lattice, and the other methods' values are at those. A method shares the doubts of those that it builds on. There is no zero-point, thermal or spin–orbit term, and the two functionals have no added dispersion term. The values are for supercells with no spin polarisation, and a state with opposite moments on two parts of the defect can be lower. A charged cell has a uniform background, and no correction, which would nearly cancel in a barrier.", "check_against_measurements": "The only measured barriers of interstitials in oxides were of H, Li and He in TiO₂, SnO₂ and In₂O₃. The methods agreed far better with each other than with those. The search can miss a lower form or path, which no later method would mend, and a measured barrier can include trapping or be along a harder direction.", "methods": [{"method": "r²SCAN", "program": "dft", "how": "Plane-wave PAW DFT, on the host's r²SCAN lattice, with the supercell fixed and all atoms free. Forms were relaxed from many starts and joined by climbing-image elastic bands, in r²SCAN at 420 eV, in 96 sites with one mean-value k-point. The search then went on from its low forms and hops in 300 sites with one mean-value k-point. In all it took 150 relaxations and 119 bands in r²SCAN. r²SCAN's barrier is from single points on the deciding structures, at 520 eV with 2×2×2 k-points. Those runs were made earlier, and aren't among the times below.", "known_error": "It missed 5 measured barriers in oxides by 0.42 eV on average (at worst 1.16 too low).", "doubts": ["Some of these results are doubtful; see the notes after them."], "barrier_eV": 1.64, "notes_on_the_results": {"doubts": ["r²SCAN's barrier changed by +0.32 eV from the smaller supercell to the larger, so it may not be converged in the cell's size.", "In r²SCAN another form that isn't compact lies up to 0.3 eV below the one that the barrier counts from. It isn't the zero here, so the barrier may be too low by that much, or the defect may break up before it travels."]}}, {"method": "HSE06", "program": "dft", "how": "r²SCAN's value, plus the change from r²SCAN to HSE06 in self-consistent single points, in 96 sites at 520 eV with one mean-value k-point.", "known_error": "It missed 5 measured barriers in oxides by 0.44 eV on average (at worst 1.17 too low).", "barrier_eV": 1.75}, {"method": "RPA+ on r²SCAN's orbitals", "program": "dft", "how": "r²SCAN's value, plus the change from r²SCAN to exact exchange with random-phase correlation and a local short-range correction, evaluated once on r²SCAN's orbitals. That is for the whole cell of 96 sites at 500 eV, without the cores' correlation, at the one k-point (½, ½, 0).", "known_error": "It missed 5 measured barriers in oxides by 0.47 eV on average (at worst 1.16 too low). Another k-point moved its change by up to 0.24 eV in a test with a small gap, and by 0.03 or less in four others.", "barrier_eV": 1.83, "each_run_with_its_scf": ["33.9 minutes on 32 vCPUs, with 28 GiB", "31.7 minutes on 32 vCPUs, with 28 GiB"]}, {"method": "RPA+ on HSE06's orbitals", "program": "dft", "how": "HSE06's value, plus the change from HSE06 to exact exchange with random-phase correlation and a local short-range correction, evaluated once on HSE06's orbitals. That is for the whole cell of 96 sites at 500 eV, without the cores' correlation, at the one k-point (½, ½, 0).", "known_error": "It missed 5 measured barriers in oxides by 0.47 eV on average (at worst 1.16 too low). Other k-points moved its change by up to 0.05 eV in five hops in Si and Ge.", "barrier_eV": 1.84, "each_run_with_its_scf": ["38.3 minutes on 32 vCPUs, with 36 GiB", "38.1 minutes on 32 vCPUs, with 36 GiB"]}, {"method": "CCSD(T) embedded in RPA+", "program": "dft", "how": "The value in RPA+ on HSE06's orbitals, plus the change when coupled cluster with singles, doubles and perturbative triples replaces it for a region around the defect, in the same cell and at the same k-point. It keeps about 8 to 11 virtual natural orbitals for each occupied one, with an MP2 correction for more. The rest of the crystal stays in RPA+.", "known_error": "It missed 5 measured barriers in oxides by 0.46 eV on average (at worst 1.13 too low). A larger region or more virtual orbitals moved it by up to 0.03 eV in five simple closed-shell hops.", "why_null": "It wasn't run, since a region of whole shells, with all the nearest neighbours of the atoms that change, would have over about 48 occupied orbitals, the limit that was set for these machines' memory.", "barrier_eV": null}], "structures": {"about": "r²SCAN's places in the smaller cell, in Å, of the atoms near the change, at the minimum and then at the saddle, where like atoms are paired by nearness. The saddle needn't lie beside the minimum, so the arrows needn't show a single hop, and an atom's periodic image may be nearer to the guest than the place that is shown.", "unit_cell_ang": [[3.235, 0.0, 0.0], [-1.618, 2.802, 0.0], [0.0, 0.0, 5.211]], "supercell_ang": [[0.0, 0.0, 10.422], [0.0, 11.207, 0.0], [-9.705, -5.603, 0.0]], "atoms": ["Sn 0.00 0.00 0.00 → -0.93 -0.43 0.65", "Zn 2.91 -3.57 0.93 → 1.64 -2.99 0.23", "Zn 1.48 -2.78 -0.97 → 1.24 -0.96 -1.51", "O -0.14 -1.82 -0.73 → -0.07 -1.89 -0.39", "O 1.75 -4.67 -0.58 → 1.55 -4.70 -0.62", "O 1.70 -2.86 2.23 → 1.68 -2.84 2.14", "O 0.03 -0.04 1.98 → 0.04 -0.06 2.32", "O 3.24 -2.01 -0.57 → 3.02 -1.82 -0.66", "O 1.66 0.86 -0.62 → 1.60 0.80 -0.69", "O -1.61 0.95 -0.63 → -1.70 0.87 -0.62", "O 1.61 -2.82 -3.05 → 1.63 -2.74 -3.13", "O -3.20 -0.03 1.95 → -2.73 -0.13 1.73", "O 0.02 0.04 -3.20 → 0.13 -0.09 -3.10", "O 3.21 -5.49 1.89 → 3.28 -5.64 1.95", "O 4.72 -2.86 1.89 → 4.87 -2.80 1.94", "Zn 1.68 0.95 -2.70 → 1.76 1.16 -2.70", "Zn 5.08 -2.80 -0.12 → 4.73 -2.76 -0.03", "Zn 3.35 -5.83 -0.13 → 3.12 -5.70 -0.02", "Zn -0.13 -1.84 -2.93 → -0.16 -2.04 -3.34", "Zn 3.37 -1.87 -2.70 → 3.39 -1.89 -2.69", "Zn 1.51 -4.79 2.83 → 1.64 -4.77 2.66", "Zn 3.27 -1.75 2.84 → 3.29 -1.83 2.66", "O -1.58 -2.82 1.98 → -1.50 -2.73 1.94", "Zn 1.66 -4.83 -2.72 → 1.61 -4.67 -2.59", "O 4.87 -4.68 -0.63 → 4.65 -4.62 -0.66", "Zn -3.28 -0.07 0.00 → -3.56 0.02 -0.12", "Zn 3.36 -0.12 0.04 → 3.29 0.07 0.07", "O 3.27 -0.02 -3.19 → 3.24 -0.01 -3.21", "Zn -1.67 0.95 2.67 → -1.67 1.12 2.93", "Zn -1.70 -2.90 0.03 → -1.75 -3.09 -0.03", "Zn 4.92 -4.73 2.65 → 4.69 -4.56 2.65", "O -3.22 -1.90 -0.65 → -3.18 -1.86 -0.59", "Zn 0.02 -1.98 2.70 → 0.10 -2.05 2.93", "Zn 0.08 -5.61 0.02 → -0.01 -5.72 0.00", "Zn 1.67 2.82 0.02 → 1.58 2.68 -0.02", "Zn -1.55 2.90 0.02 → -1.66 2.80 -0.01"]}, "run_times": ["r²SCAN single point, in the DFT code, 2 runs (97 atoms): 11 to 12 s each on 16 vCPUs (AMD EPYC).", "HSE06 single point, in the DFT code, 2 runs (97 atoms): 68 to 69 s each on 16 vCPUs (AMD EPYC).", "RPA+ single point on r²SCAN's orbitals, in the DFT code, 2 runs (97 atoms): 1,902 to 2,034 s each on 32 vCPUs (AMD EPYC).", "RPA+ single point on HSE06's orbitals, in the DFT code, 2 runs (97 atoms): 2,290 to 2,300 s each on 32 vCPUs (AMD EPYC)."]}